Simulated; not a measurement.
{"series": "Loss of an alkene from OiPr in Ta(OiPr)Z4, in the gas", "what_changes": "the ligand Z, which stays", "about": "These values are gathered from the members' own records, and the series may have further members that aren't given here. A pair of members is compared in the methods that have both. The methods disagree on it if two put it in opposite orders, each by more than any stated margin, and it's otherwise too close to tell if one is within that margin. Signs are counted likewise. A percentage is null where the mean size is within the margin. Agreement between methods doesn't show that they're right.", "quantities": [{"quantity": "the reaction's enthalpy at 298 K, in kJ/mol", "methods_and_checks": ["Single points, in Gaussian bases, on PBE0-D3(BJ) structures, with shared vibrational and spin–orbit terms. CCSD(T) is in a triple-zeta basis, with MP2's correction to quadruple zeta. A member may never have been made. The check that follows covers only the members that are marked as within it. On 16 measured enthalpies of reductive elimination (of H2, CH4, SiH4 or a halogen, mostly from groups 13 and 14), ωB97M-V is off by a mean of 11 kJ/mol (3.7%), and passes the marks that were set beforehand."], "members": [{"member": "TaF4(OiPr) (Z = F)", "ωB97M-V": 79.4, "PBE0-D3(BJ)": 89.2, "r²SCAN-D4": 82.5, "ωB97M(2)": 85.3, "CCSD(T)": 80.5}, {"member": "TaCl4(OiPr) (Z = Cl)", "ωB97M-V": 90.1, "PBE0-D3(BJ)": 99.3, "r²SCAN-D4": 92.1, "ωB97M(2)": 98.0, "CCSD(T)": 93.2}], "agreement": {"margin": 4.0, "all methods": {"on_each_member's_sign": {"agree": 2, "disagree": 0}, "on_each_pair's_order": {"agree": 1, "disagree": 0}}, "PBE0-D3(BJ) against ωB97M-V": {"on_each_member's_sign": {"agree": 2, "disagree": 0}, "on_each_pair's_order": {"agree": 1, "disagree": 0}, "mean_difference": 9.5, "mean_absolute_difference_as_percent_of_the_mean_size": 11.2, "mean_absolute_difference_in_changes_between_members_as_percent_of_their_mean_size": 5.6}, "r²SCAN-D4 against ωB97M-V": {"on_each_member's_sign": {"agree": 2, "disagree": 0}, "on_each_pair's_order": {"agree": 1, "disagree": 0}, "mean_difference": 2.55, "mean_absolute_difference_as_percent_of_the_mean_size": 3.0, "mean_absolute_difference_in_changes_between_members_as_percent_of_their_mean_size": 10.3}, "ωB97M(2) against ωB97M-V": {"on_each_member's_sign": {"agree": 2, "disagree": 0}, "on_each_pair's_order": {"agree": 1, "disagree": 0}, "mean_difference": 6.9, "mean_absolute_difference_as_percent_of_the_mean_size": 8.1, "mean_absolute_difference_in_changes_between_members_as_percent_of_their_mean_size": 18.7}, "CCSD(T) against ωB97M-V": {"on_each_member's_sign": {"agree": 2, "disagree": 0}, "on_each_pair's_order": {"agree": 1, "disagree": 0}, "mean_difference": 2.1, "mean_absolute_difference_as_percent_of_the_mean_size": 2.5, "mean_absolute_difference_in_changes_between_members_as_percent_of_their_mean_size": 18.7}}}, {"quantity": "the saddle point's enthalpy over the separate reactants at 298 K, in kJ/mol", "methods_and_checks": ["Single points, in Gaussian bases, on PBE0-D3(BJ) structures, with shared vibrational and spin–orbit terms. CCSD(T) is in a triple-zeta basis, with MP2's correction to quadruple zeta. A member may never have been made. The check that follows covers only the members that are marked as within it. A check on 9 measured activation energies (of β-hydride elimination from alkyls of B, Al and Ga, and of the decay of SiH4, Si2H6 and GeH4) missed its marks, as only 5 gave a saddle in PBE0. With ωB97M-V added for such saddles, 9 of the same cases give one, and ωB97M-V is off by a mean of 10 kJ/mol (6.3%), and most on Si2H6, whose saddle lies under its products. Its changes between like molecules are 83% off, and too few are clear for a verdict."], "members": [{"member": "TaF4(OiPr) (Z = F)", "ωB97M-V": 178.1, "PBE0-D3(BJ)": 181.8, "r²SCAN-D4": 168.0, "ωB97M(2)": 175.3, "CCSD(T)": 183.0}, {"member": "TaCl4(OiPr) (Z = Cl)", "ωB97M-V": 150.7, "PBE0-D3(BJ)": 161.0, "r²SCAN-D4": 150.5, "ωB97M(2)": 147.9, "CCSD(T)": 156.0}], "agreement": {"margin": 4.0, "all methods": {"on_each_member's_sign": {"agree": 2, "disagree": 0}, "on_each_pair's_order": {"agree": 1, "disagree": 0}}, "PBE0-D3(BJ) against ωB97M-V": {"on_each_member's_sign": {"agree": 2, "disagree": 0}, "on_each_pair's_order": {"agree": 1, "disagree": 0}, "mean_difference": 7.0, "mean_absolute_difference_as_percent_of_the_mean_size": 4.3, "mean_absolute_difference_in_changes_between_members_as_percent_of_their_mean_size": 24.1}, "r²SCAN-D4 against ωB97M-V": {"on_each_member's_sign": {"agree": 2, "disagree": 0}, "on_each_pair's_order": {"agree": 1, "disagree": 0}, "mean_difference": -5.15, "mean_absolute_difference_as_percent_of_the_mean_size": 3.1, "mean_absolute_difference_in_changes_between_members_as_percent_of_their_mean_size": 36.1}, "ωB97M(2) against ωB97M-V": {"on_each_member's_sign": {"agree": 2, "disagree": 0}, "on_each_pair's_order": {"agree": 1, "disagree": 0}, "mean_difference": -2.8, "mean_absolute_difference_as_percent_of_the_mean_size": 1.7, "mean_absolute_difference_in_changes_between_members_as_percent_of_their_mean_size": 0.0}, "CCSD(T) against ωB97M-V": {"on_each_member's_sign": {"agree": 2, "disagree": 0}, "on_each_pair's_order": {"agree": 1, "disagree": 0}, "mean_difference": 5.1, "mean_absolute_difference_as_percent_of_the_mean_size": 3.1, "mean_absolute_difference_in_changes_between_members_as_percent_of_their_mean_size": 1.5}}}]}